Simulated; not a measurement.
{"formula": "Sr2TaO3N", "space_group": "Cmcm", "property": "band gap under pressure", "method": {"name": "r²SCAN, from cells of slightly less and more volume with the shape and atoms relaxed, at 0 K", "program": "dft", "known_error": "In our tests of r²SCAN on nine mostly stiff crystals without moments, the gap's dE/d ln V was on average 1.0 eV from the measured one and its dE/dP 7 meV per GPa, though a soft crystal's error per GPa can be many times that."}, "notes": ["The slopes leave out spin–orbit coupling, which can change them.", "The remaining notes are on the crystal's structure and ground state.", "The gap in r²SCAN is typically 20 to 30% too narrow, by our tests."], "caution": "Some of these results are doubtful; see the notes after them.", "structure": {"cell": {"a": 12.502, "b": 5.778, "c": 5.718}, "sites": [["Sr", "8g", 0.1444, 0.2299, 0.25], ["Ta", "4c", 0, 0.7319, 0.25], ["O", "4a", 0, 0, 0], ["O", "8g", 0.1604, 0.775, 0.25], ["N", "4b", 0, 0.5, 0]], "relaxed_in": "r²SCAN", "starting_structure": "a calculated one from the Open Quantum Materials Database"}, "values": {"gap_slope_with_pressure_meV_per_GPa": -2.6, "gap_slope_with_log_volume_eV": 0.37, "least_direct_gap_slope_with_log_volume_eV": 0.41, "hydrostatic_bulk_modulus_GPa": 139}, "ground_state": {"method": "r²SCAN", "program": "dft", "energy_above_hull_meV_per_atom": 0, "band_gap_eV": 1.39, "band_gap_with_spin_orbit_eV": 1.38, "magnetic_order": "none"}, "notes_on_the_results": {"notes": ["With 2% less and more volume (steps of 0.02 in ln V), and the shape and atoms relaxed, the pressure changes by +2.93 and −2.63 GPa, which is a bulk modulus of 139 GPa. Each 1% of volume changes a by 0.31%, b by 0.36% and c by 0.33%.", "The r²SCAN gap changes by −7 meV when squeezed and by +8 meV when stretched, so dE/d ln V is 0.37 eV and dE/dP is −2.6 meV per GPa.", "The least direct gap changes by −8 meV when squeezed and by +9 meV when stretched, so its dE/d ln V is 0.41 eV and its dE/dP is −2.9 meV per GPa.", "A slope of under 1 eV in the volume is within the method's error, so even its sign is unsure."]}, "run_times": {"this_property": ["r²SCAN relaxation in a fixed cell, 6 runs (14 atoms, 200 k-points): from 8 s (2 steps) to 14 s (5 steps) on 16 vCPUs (AMD EPYC), summing to 69 s.", "r²SCAN single point with band energies, 3 runs (14 atoms, 48 k-points, bands at 35 k-points): 12 to 14 s each on 4 vCPUs (AMD EPYC), summing to 39 s.", "Together these used 21 vCPU-minutes."]}}